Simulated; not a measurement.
{"formula": "CrPt2Au", "space_group": "P4/mmm", "property": "orbital make-up of the electronic states", "method": {"name": "r²SCAN, with Löwdin's projections of the states", "program": "our DFT code", "known_error": "In our tests on 61 crystals, our DFT code and VASP agreed within 0.05 eV on a centre and 1 point on a share nine times in ten, but another choice of orbitals often changes a share by 10 to 60% of itself, and typically moves a centre by 0.1 eV, or by 0.3 for an early metal's d and 0.7 for a metal's p."}, "notes": ["Our DFT code projects the states on free atoms' orbitals, made orthogonal by Löwdin's method, and our own script averages over energy, so counts and shares are approximate.", "A shell's centre is the mean energy of the middle 80% of its filled states, over all its element's atoms, and its marks are the means around their 10% and 90% points. Its count includes its share of the bonds, so a formally empty shell has one too.", "Energies are from the Fermi level, and states are counted down to −12 eV, or −17 for Cr 3d. A shell may have gaps between its marks, so its centre is a mean and needn't be a level. Weight in a distant band can pull a mark far out, and the centre too.", "Densities of states are of both spins, and are converged to about 5%, except beside narrow peaks and in dips. Those at the Fermi level are averaged over about 0.1 eV, so beside a steep edge they take in its tail.", "The rest of the states lies in shells that aren't named, such as most elements' outer s, or in no orbital, as between the atoms. Most metals' empty p shells aren't projected on, so their neighbours' counts and shares take in part of that weight.", "These states are calculated without spin–orbit coupling, which would split Au 5d and Pt 5d.", "The remaining notes are on the crystal's structure and ground state.", "r²SCAN puts the magnetic metals Cr, Fe and Co too low in energy beside many of their compounds, so one that has been made can seem unstable, most of all where that element is among its competing phases.", "r²SCAN can give a metal moments that are too large, or that the real one lacks, and can choose the wrong order."], "values": {"filled_shells": {"Cr 3d": {"electrons_per_atom": 4.9, "centre_eV": -1.84, "lower_mark_eV": -5.0, "upper_mark_eV": -0.4}, "Pt 5d": {"electrons_per_atom": 9.0, "centre_eV": -3.19, "lower_mark_eV": -5.8, "upper_mark_eV": -0.9}, "Au 5d": {"electrons_per_atom": 9.6, "centre_eV": -4.75, "lower_mark_eV": -6.3, "upper_mark_eV": -1.8}}, "states_at_the_fermi_level_per_eV_per_atom": 0.56, "mean_states_per_eV_per_atom_in_ranges_from_the_fermi_level": {"−1.5 to 0 eV": 1.14, "−0.3 to 0 eV": 0.8, "0 to 0.3 eV": 0.57, "0 to 1.5 eV": 0.37}, "shares_at_the_fermi_level_percent": {"Pt 5d": 42, "Cr 3d": 40, "Au 5d": 5, "the rest": 13}, "states_at_the_fermi_level_per_eV_per_atom_of_its_element": {"Cr 3d": 0.9, "Pt 5d": 0.47, "Au 5d": 0.12}}, "structure": {"cell": {"a": 3.97, "c": 3.92}, "sites": [["Cr", "1a", 0, 0, 0], ["Pt", "2e", 0, 0.5, 0.5], ["Au", "1c", 0.5, 0.5, 0]], "relaxed_in": "r²SCAN", "starting_structure": "a calculated one from the Alexandria database"}, "ground_state": {"method": "r²SCAN", "program": "our DFT code", "energy_above_hull_meV_per_atom": 87, "magnetic_order": "ferromagnetic"}, "notes_on_the_results": {"notes": ["Within 1.5 eV of the Fermi level the density of states, per eV and atom and averaged over about 0.1 eV, is highest (1.60) at −0.55 eV. It stays above half of that from −1.28 to −0.18 eV. Within 1.5 eV of the Fermi level it is lowest (0.21) at +0.90 eV."]}, "run_times": {"this_property": ["Our DFT code, r²SCAN single point with density of states (4 atoms, 9×9×9 k-mesh, 17×17×17 k-mesh for the density of states, spin-polarised): 56 s on 4 vCPUs (Intel Xeon)."]}}